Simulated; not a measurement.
{"formula": "KCdICl2", "space_group": "Cmcm", "property": "Bader charges", "method": {"name": "r²SCAN+rVV10, with Bader's analysis of the density", "program": "our DFT code", "known_error": "In our tests on over 100 crystals, our DFT code's and VASP's mean charges of an element differed by 0.01 e in the median, and by about 0.3 e at most, in perchlorates, where our DFT code's match a calculation with all the electrons."}, "notes": ["A Bader charge is not an oxidation state: in a salt it's usually smaller, and in an alloy it also counts how the atoms share the space.", "Our own script averages the atoms' charges, and gives any maximum of the density on a bond between two like atoms of a non-metal or metalloid to those atoms.", "The values leave out spin–orbit coupling.", "The remaining notes are on the crystal's structure and ground state.", "The gap of a halide in r²SCAN+rVV10 is typically 25 to 35% too narrow, by our tests.", "With spin–orbit coupling a gap in r²SCAN+rVV10 is usually too narrow, so it needn't be nearer the real one than the gap without."], "structure": {"cell": {"a": 4.448, "b": 15.521, "c": 8.849}, "sites": [["K", "4c", 0, 0.2762, 0.25], ["Cd", "4a", 0, 0, 0], ["I", "4c", 0, 0.5243, 0.25], ["Cl", "8f", 0, 0.1561, 0.5332]], "relaxed_in": "r²SCAN+rVV10", "starting_structure": "a calculated one from the Alexandria database"}, "values": {"mean_charges_e": {"K": 0.86, "Cd": 1.07, "I": -0.56, "Cl": -0.69}, "mean_basin_volumes_Å3": {"K": 21.3, "Cd": 18.2, "I": 45.9, "Cl": 33.0}}, "ground_state": {"method": "r²SCAN+rVV10", "program": "our DFT code", "energy_above_hull_meV_per_atom": 54, "magnetic_order": "none"}, "run_times": {"this_property": ["Our DFT code, r²SCAN+rVV10 single point with Bader charges (10 atoms, 144 k-points): 56 s on 4 vCPUs (Intel Xeon)."]}}